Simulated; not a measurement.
{"formula": "MoTe2", "space_group": "R3m", "property": "point defect", "of": {"defect": "Te vacancy", "site": ["Te", "3a", 0, 0, 0.2494]}, "method": {"name": "r²SCAN+rVV10 supercell at one k-point, searched from several starting structures in PBEsol, corrected for its size, and set against HSE06's band edges", "program": "VASP 6.6.1, with our DFT code for the band edges and the permittivity, and pydefect 0.10.1 for the correction", "known_error": "Seven anion vacancies' levels were 0.6 eV from measured ones on average; formation energies were 0.5 eV off for Schottky and Frenkel pairs, nearly all in halides, and a like calculation of neutral oxygen vacancies was 0.8 eV off."}, "notes": ["Charges from +2 to −4 were calculated, in a supercell of 48 atoms whose images lie 10.8 Å apart. There, at one mean-value k-point, away from Γ, VASP relaxed 20 defect structures with PBEsol, and then, with r²SCAN+rVV10, the best at each charge that the defect held. A relaxation stops, often at its first step in the second functional, once it is predicted to gain under 4 meV more in the first or 8 meV in the second, and that gain is counted. One that runs out of steps may have up to 50 meV left. The size correction (after Kumagai and Oba) uses a static permittivity of 9 to 20 by axis. Of two sites it is on the one that is lowest at a charge of +2, by 0.05 eV in PBEsol. Its other charges were started only there, and on another site its levels may differ.", "The remaining notes are on the crystal's structure and ground state.", "Without spin–orbit coupling, a narrow gap in r²SCAN+rVV10 of a compound of Sb, Te, Hg or Tl can be too wide as well as too narrow."], "caution": "Some of these results are doubtful; see the notes after them.", "values": {"host_band_gap_eV": 1.25, "stable_charges": [0, -1], "further_charges_may_be_stable": true, "transition_levels": [{"charges": "0/-1", "above_valence_band_eV": 0.82, "below_conduction_band_eV": 0.43}], "formation_energy_with_fermi_level_at_valence_band_top_eV": {"+2": 2.95, "+1": 2.58, "0": 2.4, "-1": 3.22, "-2": 4.5, "-3": 6.1}, "formation_energy_with_fermi_level_in_mid_gap_eV": 2.4, "growth_for_these_energies": {"favours_the_defect": "most", "chemical_potentials_from_elements_at_0_K_eV": {"Te": -0.34}, "in_equilibrium_with": ["solid Mo₃Te₄ from the Materials Project"]}, "opposite_growth": {"chemical_potentials_from_elements_at_0_K_eV": {"Te": 0.0}, "in_equilibrium_with": ["elemental Te"], "adds_to_formation_energy_eV": 0.34}, "unpaired_electrons": {"0": 0, "-1": 1}, "capture_of_a_carrier": {"charge_before": -1, "captures": "hole", "zero_phonon_line_eV": 0.82, "relaxation_energy_eV": 0.12, "mean_phonon_energy_meV": 17, "huang_rhys_factor": 7.4, "classical_barrier_to_nonradiative_capture_eV": 0.97, "emission_peak_if_radiative_eV": 0.69, "emission_width_at_300_K_eV": 0.19}}, "structure": {"cell": {"a": 3.546, "c": 21.336}, "sites": [["Mo", "3a", 0, 0, 0], ["Te", "3a", 0, 0, 0.2494], ["Te", "3a", 0, 0, 0.4174]], "relaxed_in": "r²SCAN+rVV10", "starting_structure": "a calculated one from the Alexandria database"}, "ground_state": {"method": "r²SCAN+rVV10", "program": "our DFT code", "energy_above_hull_meV_per_atom": 0, "magnetic_order": "none"}, "notes_on_the_results": {"notes": ["Aligned by the mean electrostatic potential, HSE06's valence-band top lies 0.22 eV below r²SCAN+rVV10's, and its conduction-band bottom 0.12 eV above r²SCAN+rVV10's, whose gap is 0.91 eV with the supercell's settings. These values leave out spin–orbit coupling, which narrows the ground state's gap by 0.02 eV. Unless it is said below, a deep level stays put while those edges move, so its depth changes by that edge's shift.", "No positive state was found to be stable in the gap (though the crossing (+1/0) lies only 0.18 eV inside the valence band).", "At a charge of 0, its 3 nearest Mo (at first 2.72 Å away) move about 0.05 Å inwards. At a charge of −1, with one unpaired electron and 57% of the atoms' spin on one Mo, its 3 nearest Mo (at first 2.72 Å away) move by under 0.05 Å on average.", "At a charge of −1 the defect can capture a hole from the valence-band top, which frees 0.82 eV. The atoms then move, by 2.6 amu^½ Å in mass-weighted distance, and give 0.12 eV to phonons, so the emission peaks at 0.69 eV. By the forces that set off that motion, the phonons' mean energy is 17 meV, and so the Huang–Rhys factor is 7.4. That makes the band 0.11 eV wide at half its height in the cold, and 0.19 eV at 300 K. The two states' parabolas cross 0.97 eV up, which is the classical barrier to capture without light. Any error in HSE06's gap passes into these energies. Stiff modes rule the phonons' mean energy, so the Huang–Rhys factor is a lower bound. In our tests in GaN, this method's emission peaks were 0.15 to 0.9 eV too low.", "The charge +1 would be stable if its energy weren't taken to move with the valence-band top from r²SCAN to HSE06. In our runs HSE06 gave about two thirds of such defects a positive charge, so any level near that band may be wrong, and +1 may be stable.", "With the Fermi level at the valence-band top, the formation energy is 8.16 eV at a charge of −4. By these runs that charge is never stable, and in a larger cell the defect may not keep it.", "At a charge of +2, +1 and −3, where it isn't stable, the last carriers may be the band's own, which only so small a cell holds near the defect. The size correction reaches 1.6 eV, so the energy at a charge of −3 is less sure."]}, "run_times": {"this_property": ["Our DFT code, r²SCAN single point, 2 runs (3 atoms): 6 s (196 k-points) and 7 s (578 k-points) on 4 vCPUs (AMD EPYC).", "Our DFT code, r²SCAN single point with band energies, 3 runs (3 atoms): from 7 s (196 k-points, bands at 95 k-points) to 7 s (256 k-points, bands at 4 k-points) on 4 vCPUs (AMD EPYC), summing to 21 s.", "Our DFT code, HSE06 single point with band energies (3 atoms, 256 k-points, bands at 4 k-points): 49 s on 16 vCPUs (AMD EPYC).", "Our DFT code, r²SCAN DFPT Γ-point phonons, permittivity and Born charges with their ground state (3 atoms, 338 k-points, further k-points of its own for the field's response): 42 s on 4 vCPUs (AMD EPYC).", "pydefect, finite-size charge corrections, 24 runs: 2 to 3 s each on 4 vCPUs (AMD EPYC), summing to 57 s.", "Its runs, timed or not, include those on the perfect crystal, and any on an element, but not those behind its hull of competing phases."]}}